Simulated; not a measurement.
{"formula": "Li2Sr2Ge3", "space_group": "Cmcm", "property": "optical response and colour of a metal", "method": {"name": "r²SCAN", "program": "dft", "known_error": "In our tests on 21 metals, its reflectance near 633 nm missed the measured one by 4 percentage points in the median, but by 19 to 28 in copper, TiN and AuAl₂, and in an earlier test by 38 in VN."}, "notes": ["The spectrum is that of independent particles, without local fields or spin–orbit coupling. The free electrons' damping isn't calculated, but taken as 0.1 eV. The transitions between bands are smeared by 0.1 eV, and their lifetimes, which would smooth peaks and dips, are left out.", "A reflectance is a flat surface's at normal incidence, and the colour is that of its mirror reflection in daylight. They and ε are means over polarisations. The film is free-standing and has that mean ε, and the sunlight is AM1.5G. The sphere is far smaller than the wavelength, and a value for a range is a mean over photon energy.", "The lowest plasmon is taken as the first energy at which ε₁ rises through zero with an ε₂ under 2, or under 5 if that zero is sharp. The strongest peak of energy loss can lie far higher. Over 8 eV ε₁ often grazes zero, so the plasmon can be many eV wide, and another zero could have counted. Its energy hasn't been tested against measurement."], "values": {"unscreened_plasma_energy_of_free_electrons_eV": 2.59, "least_unscreened_plasma_energy_over_polarisations_eV": 1.93, "polarisation_of_plasmon_and_onset": "along a", "lowest_plasmon_eV": 12.82, "interband_onset_eV": null, "reflectance_percent": {"450 nm": 40, "550 nm": 33, "633 nm": 30, "650 nm": 30}, "permittivity_at_633_nm": {"ε1": 7.1, "ε2": 7.0}, "interband_ε2": {"0.5 eV": 34, "0.75 eV": 18, "1 eV": 8.3, "1.25 eV": 6.3, "1.5 eV": 5.9, "2 eV": 6.9, "3 eV": 11, "5 eV": 7.2}, "colour_CIELAB": {"L*": 64, "a*": -1, "b*": -8, "C*": 8}, "sunlight_absorbed_by_an_opaque_piece_percent": 61, "daylight_through_a_10_nm_film_percent": 43, "width_of_hyperbolic_range_eV": 0.0, "absorption_of_a_small_sphere_in_water_um2_per_um3": {"400 to 700 nm": 12, "700 to 1350 nm": 11}, "mean_interband_ε2_from_800_to_2500_nm": 13}, "structure": {"cell": {"a": 4.627, "b": 19.8, "c": 7.148}, "sites": [["Li", "8f", 0, 0.1891, 0.0579], ["Sr", "4c", 0, 0.3399, 0.25], ["Sr", "4c", 0, 0.5578, 0.25], ["Ge", "4c", 0, 0.7218, 0.25], ["Ge", "8f", 0, 0.056, 0.5769]], "relaxed_in": "r²SCAN", "starting_structure": "a calculated one, made by putting other elements into a structure from the Materials Project or the Crystallography Open Database and relaxing it with the learned potential PET-OMat"}, "ground_state": {"method": "r²SCAN", "program": "dft", "energy_above_hull_meV_per_atom": 17, "magnetic_order": "none"}, "notes_on_the_results": {"notes": ["The free electrons' plasma energy is 2.59 eV (3.2 along a, 1.9 along b and 2.5 along c). The plasmon is given for light polarised along a, where the crystal conducts best. That polarisation's ε₁ first rises through zero at 1.23 eV, but with an ε₂ of 4.0 that is too damped to count as a plasmon. With such a loss a zero counts only if its width is under a fifth of its energy, and this one's width is 0.50 eV. The lowest zero that is sharp, or has little loss, is the plasmon at 12.82 eV.", "Up to 8 eV, the mean ε₂ of the transitions between bands has a local peak of 13 at 2.6 eV. For light polarised along a, the ε₂ of the transitions between bands is already over 1 at 0.3 eV, the lowest energy that is looked at, so no onset is given. A clear window, in which it stays under 1 just above the plasmon, is looked for only where the plasmon lies under 5 eV.", "At 633 nm, by axis, ε is 3.7 + 4.1i along a, 8.7 + 10i along b and 8.9 + 6.6i along c. Depending on the polarisation, it reflects 20% along a, 37% along b and 31% along c, a contrast of 17 points.", "Between 0.5 and 5 eV, a small sphere of it in water absorbs with its most prominent peak at 1.10 eV, where its cross-section for each volume is 14 μm² per μm³ and ε is −2.6 + 4.1i for the polarisation that absorbs most. By 5 eV that cross-section has risen further, to 70. The sphere's plasmon needs ε₁ near −3.5 and a small ε₂.", "From 3.54 eV to 5.19 eV, ε₁ is negative for one polarisation and positive for another, and that is the widest of several such stretches. But to count as hyperbolic it has to be larger in size than ε₂ in both, and no such range is 0.05 eV wide. Within that stretch it comes nearest at 4.00 eV, where ε is 3.7 + 8.8i along a, 0.00 + 12i along b and −4.7 + 10i along c."]}, "run_times": {"this_property": ["r²SCAN single point with independent-particle optics (14 atoms, 200 k-points, 100-point k-mesh for the optics, 182 bands, k·p interpolation between the k-points): 68 s on 4 vCPUs (AMD EPYC)."]}}